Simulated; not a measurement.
{"formula": "MgCd2ZnO4", "space_group": "Imma", "property": "self-trapping of a carrier as a small polaron", "of": {"carrier": "electron"}, "method": {"name": "r²SCAN supercell at one k-point, searched from several distortions in PBEsol, with the carrier's self-interaction avoided by taking its energy from an orbital of the distorted, neutral cell and its forces from a run with a twentieth of it", "program": "VASP 6.6.1, with our DFT code for the permittivities", "known_error": "In 34 cases in oxides and halides, of which only three were free holes, it agreed with measurement on whether a carrier traps itself."}, "notes": ["A starting distortion around a single atom was calculated for Cd, and for no other element.", "Only a few of the crystal's bonds and sites were distorted, so a trap elsewhere isn't ruled out.", "The remaining notes are on the crystal's structure and ground state.", "The gap of an oxide of Zn, Cd, In or tetravalent Sn in r²SCAN is often half the real one."], "values": {"trapping_energy_eV": 0.0}, "structure": {"cell": {"a": 6.327, "b": 6.345, "c": 8.975}, "sites": [["Mg", "4c", 0.25, 0.25, 0.25], ["Cd", "4a", 0, 0, 0], ["Cd", "4d", 0.25, 0.25, 0.75], ["Zn", "4b", 0, 0, 0.5], ["O", "8h", 0, 0.0206, 0.2577], ["O", "8i", 0.2314, 0.25, 0.4894]], "relaxed_in": "r²SCAN", "starting_structure": "a calculated one from the Alexandria database"}, "ground_state": {"method": "r²SCAN", "program": "our DFT code", "energy_above_hull_meV_per_atom": 77, "magnetic_order": "none"}, "notes_on_the_results": {"notes": ["The supercell has 96 atoms, and its images lie 11.0 Å apart. In that cell, at one mean-value k-point, away from Γ, VASP relaxed three starting distortions with PBEsol, in which none bound the electron, and then the likeliest of them with r²SCAN. In r²SCAN, at that k-point, the undistorted cell's lowest empty orbital is 56% on O, 28% on Cd and 12% on Zn, counting only what lies within spheres about the atoms, which would miss much of it if it is s-like.", "No self-trapped electron was found. From the likeliest starting structure it spread too far to count as localised in both functionals, even when the forces that it exerts on the atoms were artificially increased. So the trapping energy is given as 0. A large polaron, wider than the cell, isn't ruled out."]}, "run_times": {"this_property": ["Our DFT code, r²SCAN single point (16 atoms, 4×4×4 k-mesh): 14 s on 4 vCPUs (Intel Xeon Platinum 8488C).", "Our DFT code, r²SCAN DFPT Γ-point phonons, permittivity and Born charges with their ground state (16 atoms, 5×5×5 k-mesh, 7×7×7 k-mesh for the density and further k-points of its own for the field's response): 96 s on 16 vCPUs (AMD EPYC).", "pydefect, finite-size charge corrections: 2 s on 4 vCPUs (Intel Xeon)."]}}